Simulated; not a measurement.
{"formula": "Mg2Nb2O7", "space_group": "P-1", "property": "large polarons", "method": {"name": "r²SCAN, by Fröhlich's model and Feynman's solution of it, from the band masses, the Born charges and the vibrations at Γ", "program": "dft", "known_error": "In our tests on six simple semiconductors and halides, the electrons' coupling lay within 20% of the value that follows from measurements in five (listed by Devreese, arXiv:cond-mat/0004497) and was half of it in CuCl (whose measured phonon we took from memory), and holes, edges of d or f bands and compounds of Pb, Bi or Po weren't tested."}, "notes": ["Masses are in electron masses, at the polar phonons' energy from each band edge, and α is the Fröhlich coupling. The model leaves out short-range forces, which can trap a carrier whatever its α.", "Here k is in the reciprocal vectors of the cell that is given.", "The remaining notes are on the crystal's structure and ground state.", "In a wide-gap oxide of Ti, V, Nb, Ta, Mo or W, the gap in r²SCAN is typically 0 to 15% below the measured edge of absorption, by our tests."], "caution": "The crystal's structure or ground state is in some doubt; see the notes after the results.", "values": {"electron_frohlich_coupling": 6.38, "electron_polaron_binding_meV": null, "electron_polaron_mass_m_e": null, "hole_frohlich_coupling": 5.27, "hole_polaron_binding_meV": 439, "hole_polaron_mass_m_e": null, "mean_longitudinal_polar_phonon_meV": 77}, "structure": {"cell": {"a": 5.276, "b": 5.391, "c": 10.373, "alpha": 103.7, "beta": 95.19, "gamma": 100.25}, "sites": [["Mg", "2i", 0.0057, 0.2912, 0.0861], ["Mg", "2i", 0.0092, 0.2887, 0.5722], ["Nb", "2i", 0.3737, 0.3167, 0.8563], ["Nb", "2i", 0.4283, 0.2435, 0.3625], ["O", "2i", 0.1462, 0.4675, 0.7615], ["O", "2i", 0.1606, 0.0787, 0.9183], ["O", "2i", 0.1466, 0.0655, 0.4165], ["O", "2i", 0.2765, 0.5653, 0.5042], ["O", "2i", 0.291, 0.5966, 0.0227], ["O", "2i", 0.3356, 0.3664, 0.2194], ["O", "2i", 0.4418, 0.0598, 0.7056]], "relaxed_in": "r²SCAN", "starting_structure": "a guess, made by putting other elements into another crystal's structure, and relaxing or resizing it with learned potentials"}, "ground_state": {"method": "r²SCAN", "program": "dft", "energy_above_hull_meV_per_atom": 45, "magnetic_order": "none"}, "notes_on_the_results": {"notes": ["ε∞ is 3.74 and ε₀ is 13.5, and 1/ε∞ − 1/ε₀, as a mean over directions, is 0.189. The longitudinal polar modes that screen most lie between 35 and 114 meV. One mean stands for them only roughly.", "Electrons, at a point near k = (0.03, 0.38, −0.54): the conductivity mass is 6.4, and α uses ⟨√m⟩² = 6.0. Summed over the polar modes, α is 6.38, and with a mean phonon of 77 meV the length √(ħ/2mω) is 2.9 Å. The polaron is bound by 555 meV, and its mass is 64. By direction and band, the masses run from about 2.9 to 12 or more, so one mass stands for them only roughly. The polaron's binding and mass count as no value, since so strongly coupled a carrier may well trap itself and hop, which a large polaron's model doesn't describe. At the zone-boundary point k = (0, 0.5, 0) the conduction bands are within 0.02 eV of this edge, which a parabola with that conductivity mass wouldn't be, so the electrons' values are rough.", "Holes, at the zone-boundary point k = (0, 0.5, 0): the conductivity mass is 4.5, and α uses ⟨√m⟩² = 4.1. Summed over the polar modes, α is 5.27, and with a mean phonon of 77 meV the length √(ħ/2mω) is 3.5 Å. The polaron is bound by 439 meV, and its mass is 24. With the band's anisotropy, the coupling adds to the polaron's mass, to first order, as α = 6.11 would in a round band. By direction and band, the masses run from about 1.7 to 7.6 or more, so one mass stands for them only roughly. The polaron's mass counts as no value, since at so strong a coupling it rises steeply with any error in α, and the carrier may trap itself. Another valley at Γ, 0.08 eV further from the gap, is left out.", "Each band within 0.12 eV of an edge is calculated out to 0.4 Å⁻¹ from it, and interpolated smoothly between the calculated directions. The conductivity mass is from the carriers' mean squared speed in those bands, by Boltzmann's weights. Their kT is set to two fifths of the phonons' energy, so that a parabolic band's current would be carried at that energy.", "For the coupling and the range of masses, a band is taken as a parabola in each direction, which understates α and the polaron's mass where it flattens further out. Where it doesn't reach the phonons' energy, the parabola is fitted where it comes nearest to that, and is rough. In the coupling, a split-off band counts by its Boltzmann factor at 300 K, or is left out if it's over 0.04 eV away and flat in some direction. A polaron's mass is the conductivity mass times the factor that Feynman's whole solution gives for the ellipsoid that best fits its band.", "The remaining notes are on the crystal's structure and ground state.", "The crystal's relaxation moved far from the starting structure."]}, "run_times": {"this_property": ["r²SCAN DFPT Γ-point phonons, permittivity and Born charges with their ground state (22 atoms, 40 k-points, further k-points of its own for the field's response): 65 s on 16 vCPUs (Intel Xeon).", "r²SCAN single point with band energies, 2 runs (22 atoms, 40 k-points): 13 s (bands at 189 k-points) and 23 s (bands at 393 k-points) on 16 vCPUs (AMD EPYC).", "r²SCAN single point with band energies, 4 runs (22 atoms, 40 k-points): from 10 s (bands at 1 k-point) to 18 s (bands at 7 k-points) on 4 vCPUs (Intel Xeon), summing to 51 s.", "Together these used 30 vCPU-minutes."]}}